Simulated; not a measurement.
{"formula": "Y3Al3Si2", "space_group": "Cmcm", "property": "electric field gradients and quadrupole couplings", "method": {"name": "r²SCAN", "program": "dft", "known_error": "In our tests on 74 crystals, 83 quadrupole couplings of various elements lay typically 10% from the measured ones, and within 25% four times in five, though small ones can be far off."}, "notes": ["The gradients are for atoms at rest. Vzz is the tensor's principal value of largest size. A coupling is the size of eQVzz/h, for the isotope's tabulated quadrupole moment Q (Stone, IAEA, INDC(NDS)-0833, 2021). A site's number counts its element's sites in the structure's order."], "caution": "Some of these results are doubtful; see the notes after them.", "values": {"sites": {"Y1": {"Vzz_1e21_V_per_m2": -2.84, "asymmetry": 0.42}, "Y2": {"Vzz_1e21_V_per_m2": 3.86, "asymmetry": 0.53}, "Al1": {"Vzz_1e21_V_per_m2": -1.21, "asymmetry": 0.15, "Vzz_axis": "along b", "isotope": "27Al", "quadrupole_coupling_size_MHz": 4.29, "highest_NQR_line_MHz": 1.28}, "Al2": {"Vzz_1e21_V_per_m2": -1.07, "asymmetry": 0.08, "Vzz_axis": "at 59° to its shortest bond (to Si)", "isotope": "27Al", "quadrupole_coupling_size_MHz": 3.81, "highest_NQR_line_MHz": 1.14}, "Si": {"Vzz_1e21_V_per_m2": 1.7, "asymmetry": 0.06}}}, "structure": {"cell": {"a": 4.057, "b": 10.984, "c": 15.473}, "sites": [["Y", "4c", 0, 0.0794, 0.25], ["Y", "8f", 0, 0.3621, 0.0932], ["Al", "4c", 0, 0.8057, 0.25], ["Al", "8f", 0, 0.076, 0.0575], ["Si", "8f", 0, 0.3415, 0.6212]], "relaxed_in": "r²SCAN", "starting_structure": "a calculated one from the Alexandria database"}, "ground_state": {"method": "r²SCAN", "program": "dft", "energy_above_hull_meV_per_atom": 81, "magnetic_order": "none"}, "notes_on_the_results": {"notes": ["By Löwdin's projections, Al1's p orbital along the axis of Vzz holds 0.82 electrons, and the two across it 0.75 each on average; Al2's p orbital along the axis of Vzz holds 0.80 electrons, and the two across it 0.78 each on average. These counts move charge from anions to cations, so they compare only between sites with like neighbours, and to about 0.03 electron. In our tests an imbalance of under 0.2 electron followed the gradient poorly.", "At Y1, Y2 and Si, a coarser mesh of k-points may change the gradient by up to a quarter, or by 0.04 × 10²¹ V/m² where it is small."]}, "run_times": {"this_property": ["r²SCAN single point with electric field gradients, 2 runs (16 atoms): 9 s (576 k-points) and 12 s (288 k-points) on 16 vCPUs.", "r²SCAN single point (16 atoms, 288 k-points): 9 s on 16 vCPUs (AMD EPYC).", "Together these used 8.0 vCPU-minutes."]}}